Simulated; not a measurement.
{"reaction": "ZnCl(OEt) → ZnCl(OH) + C2H4", "what": "Loss of an alkene from OEt in chloro(ethoxo)zinc, in the gas", "ligands": {"OEt": "ethoxo", "OH": "hydroxo"}, "about": "Each species is calculated as one uncharged molecule in vacuum, in its lowest form found, whatever its form in a real solid, liquid or vapour. Molecules are chosen to fill series, and some have never been made.", "series": ["Loss of an alkene from X in ZnClX, in the gas", "Loss of an alkene from OEt in Zn(OEt)Z, in the gas"], "method": {"program": "The DFT code, in Gaussian basis sets, with all electrons and scalar relativity (X2C).", "structures": "Shapes, conformers and spins were searched with the learned potential OrbMol-v2. The lowest few of each spin were then relaxed in PBE0-D3(BJ), which also gave the harmonic vibrations. That used x2c-TZVPPall on C and H, and the energies' basis on other atoms.", "energies": "Single points on those structures, each with a search for lower electronic states, in x2c-TZVPPall (quadruple zeta from K on) with added diffuse functions, and with no counterpoise correction. Open shells are unrestricted, and so is a singlet where that lowers it. Each species has the spin that is lowest in ωB97M-V, which is the main method. ωB97M(2) is a double hybrid.", "CCSD(T)": "On restricted Hartree–Fock orbitals, in x2c-TZVPPall, plus MP2's change on going to x2c-QZVPPall with added diffuse functions. Hf to Hg instead have cc-pwCVTZ-PP and cc-pwCVQZ-PP, with core potentials. The valence is correlated, with any shells just under it, and the rest is frozen. It isn't extrapolated to a complete basis.", "thermal_terms": "An ideal gas at 1 bar, of rigid rotors with PBE0-D3(BJ)'s unscaled harmonic vibrations. The entropy of modes under about 100 cm⁻¹ is damped by Grimme's formula. Only one conformer counts, so entropies and free energies of floppy molecules are rough. All the methods share these terms, and the spin–orbit shift.", "charges_and_bond_orders": "Intrinsic charges and spin populations come from the DFT code's own form of intrinsic atomic orbitals, and bond orders are Wiberg–Mayer indices in similar orbitals.", "spin_orbit_coupling": "Only degenerate radicals' first-order lowering is counted, from their PBE0 orbitals, or for a free atom from the DFT code's built-in PBE atom."}, "check_against_measurements": "This kind of step is unchecked, as the check had no such case. On 16 measured enthalpies of reductive elimination (of H2, CH4, SiH4 or a halogen, mostly from groups 13 and 14), ωB97M-V is off by a mean of 11 kJ/mol (3.7%), and passes the marks that were set beforehand.", "check_of_the_search": "Of 139 random reactions that were searched again, with 2.5 times the effort and other random starts, 0 of 263 species and 2 of 32 saddles came out over 4 kJ/mol lower. The largest fall in a barrier was 41 kJ/mol (13%). The reaction enthalpies moved by a mean of 0.1 kJ/mol (0.04%). That leaves out 1 whose repeat hadn't ended.", "products_less_reactants": {"enthalpy_at_298_K_kJ_per_mol": {"ωB97M-V": 48.9, "PBE0-D3(BJ)": 63.1, "r²SCAN-D4": 58.2, "ωB97M(2)": 51.6, "CCSD(T)": 48.9}, "agreement": "The 5 values agree on its sign. They span 14 kJ/mol, or 29% of ωB97M-V's.", "its_parts_kJ_per_mol": {"ωB97M-V electronic energy": 60.6, "spin–orbit shift": 0.0, "PBE0-D3(BJ) zero-point energy": -15.5, "heating to 298 K": 3.8}, "PBE0-D3(BJ)_entropy_at_298_K_J_per_mol_K": 144, "ωB97M-V_Gibbs_energy_at_1_bar_kJ_per_mol": {"298 K": 6, "500 K": -25, "700 K": -56}, "D3(BJ)_dispersion's_part_of_PBE0's_value_kJ_per_mol": 7.2}, "barrier": {"path": "One step, in the reactant's spin, in which a hydrogen moves from the alkyl group's second carbon to the ligand's donor atom, whose bond to that group breaks. No other mechanism was searched, and one may be faster.", "search": "It's the lowest found in 24 tries with the learned potential OrbMol-v2, refined in PBE0-D3(BJ). It was followed downhill to both sides in PBE0-D3(BJ) too.", "check_against_measurements": "This kind of step is unchecked, as the check had no such case. A check on 9 measured activation energies (of β-hydride elimination from alkyls of B, Al and Ga, and of the decay of SiH4, Si2H6 and GeH4) missed its marks, as only 5 gave a saddle in PBE0. With ωB97M-V added for such saddles, 9 of the same cases give one, and ωB97M-V is off by a mean of 10 kJ/mol (6.3%), and most on Si2H6, whose saddle lies under its products. Its changes between like molecules are 83% off, and too few are clear for a verdict.", "from_the_separate_reactants_to_the_saddle_without_tunnelling": {"enthalpy_at_298_K_kJ_per_mol": {"ωB97M-V": 250.3, "PBE0-D3(BJ)": 243.2, "r²SCAN-D4": 231.2, "ωB97M(2)": 250.9, "CCSD(T)": 252.1}, "agreement": "The 5 values agree on its sign. They span 21 kJ/mol, or 8% of ωB97M-V's.", "its_parts_kJ_per_mol": {"ωB97M-V electronic energy": 271.1, "spin–orbit shift": 0.0, "PBE0-D3(BJ) zero-point energy": -21.4, "heating to 298 K": 0.7}, "PBE0-D3(BJ)_entropy_at_298_K_J_per_mol_K": -3, "ωB97M-V_Gibbs_energy_at_1_bar_kJ_per_mol": {"298 K": 251, "500 K": 251, "700 K": 251}, "D3(BJ)_dispersion's_part_of_PBE0's_value_kJ_per_mol": 1.2}, "saddle_in_PBE0-D3(BJ)": {"imaginary_wavenumber_cm⁻¹": 1663, "breaking": [{"bond": "C–H", "length_Å": 1.492, "order": 0.36}, {"bond": "O–C", "length_Å": 1.75, "order": 0.56}], "forming": [{"bond": "O–H", "length_Å": 1.173, "order": 0.45}], "moving_hydrogen's_intrinsic_charge_e": 0.34, "centre's_intrinsic_charge_e": 1.32, "atoms_Å": "Zn 0.000 0.000 0.000; Cl -1.851 0.264 0.904; C 3.683 -0.434 -1.771; C 2.377 -0.424 -2.323; O 1.591 -0.218 -0.773; H 4.205 -1.380 -1.697; H 2.753 -0.259 -0.618; H 4.302 0.447 -1.894; H 1.923 -1.352 -2.653; H 2.019 0.456 -2.847"}}, "rates": {"method": "Transition-state theory for this one path, with no tunnelling or recrossing. It's capped where the step or its reverse would outrun the collisions of hard spheres 5 Å across. It's the forward rate alone, in the high-pressure limit, so a small molecule at a reactor's pressure can be far slower, and a surface far faster. The rates aren't checked against measurements, and an error of 10 kJ/mol changes one 8-fold at 300 °C. The methods share their entropies, whose error can be tenfold too, and isn't in the spread.", "200 °C": {"log10_of_the_rate_per_s": {"ωB97M-V": -14.8, "PBE0-D3(BJ)": -14.0, "r²SCAN-D4": -12.7, "ωB97M(2)": -14.8, "CCSD(T)": -15.0}, "spread_across_methods_in_powers_of_ten": 2.3, "in_ωB97M-V": {"set_by": "the saddle", "ΔH_kJ_per_mol": 251, "log10_of_the_prefactor_of_exp(−ΔH/RT)_per_s": 13.0}}, "300 °C": {"log10_of_the_rate_per_s": {"ωB97M-V": -9.8, "PBE0-D3(BJ)": -9.2, "r²SCAN-D4": -8.1, "ωB97M(2)": -9.9, "CCSD(T)": -10.0}, "spread_across_methods_in_powers_of_ten": 1.9, "in_ωB97M-V": {"set_by": "the saddle", "ΔH_kJ_per_mol": 252, "log10_of_the_prefactor_of_exp(−ΔH/RT)_per_s": 13.1}}, "400 °C": {"log10_of_the_rate_per_s": {"ωB97M-V": -6.4, "PBE0-D3(BJ)": -5.8, "r²SCAN-D4": -4.9, "ωB97M(2)": -6.4, "CCSD(T)": -6.5}, "spread_across_methods_in_powers_of_ten": 1.6, "in_ωB97M-V": {"set_by": "the saddle", "ΔH_kJ_per_mol": 252, "log10_of_the_prefactor_of_exp(−ΔH/RT)_per_s": 13.2}}}, "species": [{"species": "ZnCl(OEt)", "name": "chloro(ethoxo)zinc", "formula": "C2H5ClOZn", "spin": "singlet", "starts_relaxed": {"by the learned potential": 32, "by DFT, until clearly higher": 2}, "in_PBE0-D3(BJ)": {"bonds_to_the_centre": [{"ligand": "Cl", "count": 1, "distances_Å": {"Zn–Cl": 2.067}, "bond_order": 0.52, "relaxed_force_constant_N_per_m": 267, "ligand's_intrinsic_charge_e": -0.67}, {"ligand": "OEt", "count": 1, "distances_Å": {"Zn–O": 1.756}, "bond_order": 0.47, "relaxed_force_constant_N_per_m": 358, "ligand's_intrinsic_charge_e": -0.7}], "angles_degrees": {"Cl–Zn–O": [175]}, "centre's_charge_e": {"intrinsic": 1.38, "Bader": 1.16}, "dipole_moment_D": 1.94, "highest_filled_level_eV": -7.68, "orbital_gap_eV": 6.54, "zero_point_energy_kJ_per_mol": 186.4, "entropy_at_298_K_J_per_mol_K": 363, "strongest_harmonic_infrared_bands_[cm⁻¹,km/mol]": [[646, 58], [1161, 183], [3000, 82], [3038, 29], [3092, 43]], "atoms_Å": "Zn 0.000 0.000 0.000; Cl -0.786 0.848 1.714; C 2.882 -0.549 -0.859; C 1.851 -0.722 -1.954; O 0.530 -0.781 -1.481; H 3.897 -0.537 -1.264; H 2.816 -1.363 -0.133; H 2.734 0.402 -0.332; H 2.046 -1.657 -2.493; H 1.950 0.093 -2.683"}}, {"species": "ZnCl(OH)", "name": "chloro(hydroxo)zinc", "formula": "HClOZn", "spin": "singlet", "starts_relaxed": {"by the learned potential": 24, "by DFT, until clearly higher": 3}, "in_PBE0-D3(BJ)": {"bonds_to_the_centre": [{"ligand": "Cl", "count": 1, "distances_Å": {"Zn–Cl": 2.065}, "bond_order": 0.52, "relaxed_force_constant_N_per_m": 271, "ligand's_intrinsic_charge_e": -0.67}, {"ligand": "OH", "count": 1, "distances_Å": {"Zn–O": 1.756}, "bond_order": 0.5, "relaxed_force_constant_N_per_m": 376, "ligand's_intrinsic_charge_e": -0.71}], "angles_degrees": {"Cl–Zn–O": [176]}, "centre's_charge_e": {"intrinsic": 1.38, "Bader": 1.17}, "dipole_moment_D": 1.59, "highest_filled_level_eV": -8.69, "orbital_gap_eV": 7.23, "zero_point_energy_kJ_per_mol": 36.7, "entropy_at_298_K_J_per_mol_K": 288, "strongest_harmonic_infrared_bands_[cm⁻¹,km/mol]": [[140, 20], [422, 12], [717, 112], [800, 46], [3920, 71]], "atoms_Å": "Zn 0.000 0.000 0.000; Cl -0.790 -0.528 -1.833; O 0.763 0.377 1.536; H 0.289 1.005 2.080"}}, {"species": "C2H4", "name": "ethylene", "formula": "C2H4", "smiles": "C=C", "spin": "singlet"}], "run_times": ["search over shapes, conformers and spins, with the learned potential OrbMol-v2, 3 runs (4 to 10 atoms): 13 to 42 s each on 4 vCPUs (AMD EPYC).", "PBE0-D3(BJ) relaxations and vibrations, in the DFT code, 3 runs (4 to 10 atoms): 10 to 176 s each on 4 vCPUs (AMD EPYC).", "single points in four functionals, with PBE0's charges and bond orders, in the DFT code, 4 runs (4 to 10 atoms): 17 to 113 s each on 4 vCPUs (AMD EPYC).", "CCSD(T) in a triple-zeta basis, and MP2 in a quadruple-zeta one, in the DFT code, 2 runs (10 atoms): 50 to 66 s each on 16 vCPUs (AMD EPYC).", "CCSD(T) in a triple-zeta basis, and MP2 in a quadruple-zeta one, in the DFT code (4 atoms): 8 s on 8 vCPUs (AMD EPYC).", "CCSD(T) in a triple-zeta basis, and MP2 in a quadruple-zeta one, in the DFT code (6 atoms): 5 s on 4 vCPUs (AMD EPYC).", "search for the saddle point, with the learned potential OrbMol-v2 (10 atoms): 129 s on 4 vCPUs (AMD EPYC).", "PBE0-D3(BJ) saddle search and vibrations, in the DFT code (10 atoms): 304 s on 4 vCPUs (AMD EPYC)."]}